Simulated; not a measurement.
{"material": "NbB₂ on SiGe(001)", "family": "metallic compounds on silicon and germanium", "design": {"semiconductor": "SiGe", "face": "(001)", "contact": "NbB2"}, "name": "NbB₂ on SiGe(001)", "semiconductor": "SiGe", "semiconductor_face": "(001)", "contact": "NbB2", "contact_structure": "AlB₂ type", "contact_space_group": "P6/mmm", "spin": "none, so any magnetic order is left out", "terminating_element": null, "segregated_element": null, "method": "Periodic cells of alternating semiconductor and contact, each with two interfaces and its own orientation of the contact, which takes the strain. The learned potential PET-MAD chose each cell's endings and arrangement. Our DFT code then relaxed all but the semiconductor's middle in r²SCAN (PAW, 480 eV). A barrier joins r²SCAN's Fermi level to the bulk's HSE06 band edges through the electrostatic potential in that middle, with spin–orbit coupling in the valence edge. It and the interface energy are means of the cell's two interfaces. The interface energy is against the bulk semiconductor and the strained contact, whose strain energy is the learned potential's, at the chemical potentials given, and against the pure element for any added atoms. A relaxation has settled once its forces are under 0.12 eV/Å and the next step promises under 0.03 eV, or once they are under 0.35 eV/Å and two steps have gained under 0.03 eV.", "check_against_measurements": {"summary": "This method failed its comparison with measurements on such contacts. Against published barriers of 12 compound contacts on Si and Ge, half of them sputtered nitrides and most with one reading, it was 0.30 eV off (root mean square). The difference between two contacts was 0.36 eV off, which is worse than the 0.26 eV of predicting none, and had the right sign in only 7 of 18 pairs that differ by 0.2 eV or more. Three of the nitrides, including the worst miss, had an amorphous layer at the interface, which the calculation lacks, but it fails without them too. SiGe and interface energies are unchecked. So these values are this method's, and aren't known to be a real contact's.", "properties": {}}, "notes": ["with one cell, the barrier is that of the arrangement found, and another search could give a different one", "every interface is clean and at 0 K; the search lets the outer 3 to 4 Å of each crystal mix, which for a reactive metal can take up most or all of the contact, as that may be only 11 Å thick", "the search is short and can miss the lowest arrangement, and the barriers have no image lowering or band bending", "the k-mesh is shifted to leave out the zone's centre, so states at a band's very edge aren't sampled; a negative barrier means that the Fermi level lies in the band, and its size is rough", "VASP supplied the band edges' small steps from the k-mesh to the true extrema, and the spin–orbit shift", "SiGe is an ordered crystal, which stands for the alloy with equal parts"], "electron_barrier_eV": 0.73, "hole_barrier_eV": 0.3, "hse06_band_gap_eV": 1.03, "interface_energy_J_per_m2": 1.52, "values_are": "means over the cells", "cells_without_a_result": 0, "barrier_standard_error_eV": 0.16, "barrier_standard_error_is": "from the difference between a cell's two interfaces", "chemical_potentials_against_the_elements_eV": {"Si": 0.01, "Ge": 0.01, "Nb": -1.14, "B": -0.56}, "cells": [{"contact_face": "(0001)", "contact_strains_percent": [3.2, -0.7], "area_angstrom2": 76.9, "formula": "B72Ge39Nb47Si37", "electron_barrier_eV": 0.73, "hole_barrier_eV": 0.3, "interface_energy_J_per_m2": 1.52, "rough_electron_barriers_at_the_semiconductors_upper_and_lower_faces_from_the_field_in_its_middle_eV": [0.89, 0.58], "depth_of_the_deepest_atom_whose_bonding_differs_from_the_bulks_angstrom": 4.5, "k_mesh": [6, 2, 1], "largest_force_eV_per_angstrom": 0.092, "relaxation_settled": true, "thickest_mixed_layer_angstrom": 1.3, "contact_atoms": 119, "contact_atoms_over_3.6_angstrom_from_the_semiconductors": 94, "structure_from_the_learned_potential": {"lattice_angstrom": [[3.921, 3.921, 0.0], [-11.762, 7.841, 0.0], [-5.892, 2.364, 36.152]], "species": ["B", "B", "B", "B", "B", "B", "B", "B", "B", "B", "B", "B", "B", "B", "B", "B", "B", "B", "Nb", "Nb", "Nb", "Nb", "Nb", "Nb", "Nb", "Nb", "Nb", "Si", "Si", "Ge", "Si", "Ge", "Si", "Ge", "Nb", "Ge", "Ge", "Ge", "Ge", "Ge", "Si", "Si", "Si", "Si", "Si", "Ge", "Ge", "Ge", "Ge", "Ge", "Si", "Si", "Si", "Si", "Si", "Ge", "Ge", "Ge", "Ge", "Ge", "Si", "Si", "Si", "Si", "Si", "Ge", "Ge", "Ge", "Ge", "Ge", "Si", "Si", "Si", "Si", "Si", "Ge", "Ge", "Ge", "Ge", "Ge", "Si", "Si", "Si", "Si", "Si", "Ge", "Ge", "Ge", "Ge", "Ge", "Si", "Si", "Si", "Si", "Si", "Nb", "Ge", "Ge", "Ge", "Si", "Si", "Ge", "Ge", "Ge", "Si", "Nb", "Nb", "Nb", "Nb", "Nb", "Nb", "Nb", "Nb", "Nb", "B", "B", "B", "B", "B", "B", "B", "B", "B", "B", "B", "B", "B", "B", "B", "B", "B", "B", "Nb", "Nb", "Nb", "Nb", "Nb", "Nb", "Nb", "Nb", "Nb", "B", "B", "B", "B", "B", "B", "B", "B", "B", "B", "B", "B", "B", "B", "B", "B", "B", "B", "Nb", "Nb", "Nb", "Nb", "Nb", "Nb", "Nb", "Nb", "Nb", "B", "B", "B", "B", "B", "B", "B", "B", "B", "B", "B", "B", "B", "B", "B", "B", "B", "B", "Nb", "Nb", "Nb", "Nb", "Nb", "Nb", "Nb", "Nb", "Nb"], "cartesian_positions_angstrom": [[-1.12, 4.301, -12.884], [-5.478, 8.662, -12.931], [-7.663, 10.837, -12.907], [-6.812, 7.332, -12.937], [-1.568, 6.044, -12.886], [-3.306, 6.481, -12.884], [-8.562, 7.774, -12.904], [-4.187, 3.427, -12.857], [-6.358, 5.592, -12.91], [-9.85, 6.477, -12.898], [-2.443, 2.982, -12.877], [-2.005, 1.248, -12.884], [0.602, 3.861, -12.886], [-4.63, 5.161, -12.864], [-9.0, 9.502, -12.885], [1.046, 2.093, -12.89], [-3.745, 8.211, -12.878], [-0.259, 0.801, -12.868], [-7.221, 9.07, -11.423], [-2.844, 4.762, -11.373], [0.166, 5.624, -11.312], [2.339, 3.389, -11.379], [-8.076, 6.045, -11.365], [-5.948, 3.859, -11.294], [-5.108, 6.93, -11.376], [-10.302, 8.17, -11.249], [-0.675, 2.539, -11.357], [-1.38, 5.669, -9.196], [-8.063, 10.382, -9.336], [-3.829, 6.053, -9.305], [-6.321, 5.695, -9.277], [-5.604, 9.423, -9.218], [0.966, 2.305, -9.294], [-2.083, 2.021, -9.135], [-7.852, 7.733, -8.903], [-10.323, 8.02, -8.112], [-1.88, 7.721, -7.823], [-1.907, 3.925, -7.587], [1.791, 3.966, -7.627], [-5.772, 7.648, -7.392], [-0.107, 0.002, -6.292], [-3.746, 7.811, -6.245], [-7.933, 7.845, -6.275], [-0.05, 3.917, -6.159], [-3.908, 3.952, -6.286], [0.0, 1.96, -4.852], [-7.841, 5.881, -4.852], [-7.841, 9.802, -4.852], [0.0, 5.881, -4.852], [-3.921, 5.881, -4.852], [-5.881, 9.802, -3.465], [-1.96, 5.881, -3.465], [-5.881, 5.881, -3.465], [1.96, 1.96, -3.465], [-1.96, 1.96, -3.465], [-9.802, 7.841, -2.079], [-5.881, 3.921, -2.079], [-5.881, 7.841, -2.079], [1.96, 3.921, -2.079], [-1.96, 3.921, -2.079], [-3.921, 7.841, -0.693], [0.0, 3.921, -0.693], [-3.921, 3.921, -0.693], [-7.841, 7.841, -0.693], [0.0, 0.0, -0.693], [-7.841, 5.881, 0.693], [0.0, 5.881, 0.693], [-3.921, 5.881, 0.693], [-7.841, 9.802, 0.693], [0.0, 1.96, 0.693], [-1.96, 5.881, 2.079], [1.96, 1.96, 2.079], [-1.96, 1.96, 2.079], [-5.881, 5.881, 2.079], [-5.881, 9.802, 2.079], [-5.881, 3.921, 3.465], [1.96, 3.921, 3.465], [-1.96, 3.921, 3.465], [-5.881, 7.841, 3.465], [-9.802, 7.841, 3.465], [0.0, 3.921, 4.852], [-7.841, 7.841, 4.852], [0.0, 0.0, 4.852], [-3.921, 3.921, 4.852], [-3.921, 7.841, 4.852], [-0.159, 5.866, 6.224], [-7.546, 9.824, 6.293], [0.009, 1.943, 6.185], [-3.884, 5.88, 6.205], [-7.966, 5.921, 6.4], [-9.668, 9.1, 7.271], [1.869, 5.578, 7.375], [1.862, 3.41, 8.194], [-5.778, 5.726, 7.608], [-2.084, 5.81, 7.751], [-5.844, 10.58, 8.444], [-1.773, 7.706, 9.24], [-7.2, 8.252, 9.352], [-0.197, -0.042, 9.627], [-2.982, 4.631, 9.626], [-9.558, 8.894, 9.741], [-2.513, 2.27, 9.623], [-4.274, 8.986, 9.671], [0.135, 3.158, 9.741], [-5.139, 6.468, 9.731], [-8.75, 7.07, 11.638], [-7.892, 10.055, 11.661], [-4.402, 2.803, 11.664], [-5.729, 7.94, 11.753], [-6.552, 4.903, 11.712], [1.688, 4.481, 11.691], [-1.397, 3.634, 11.732], [-3.558, 5.8, 11.78], [0.779, 1.427, 11.772], [-10.514, 7.492, 13.231], [-6.155, 9.698, 13.245], [-7.04, 6.648, 13.259], [-0.061, 4.935, 13.233], [-1.781, 5.379, 13.263], [-4.416, 9.269, 13.262], [-7.482, 8.371, 13.268], [-2.23, 7.098, 13.27], [-9.206, 8.808, 13.256], [-3.968, 7.547, 13.288], [-4.837, 4.483, 13.279], [-2.679, 2.303, 13.252], [2.125, 2.721, 13.245], [-3.122, 4.043, 13.28], [3.42, 4.016, 13.258], [-0.954, 1.862, 13.264], [-5.297, 6.216, 13.306], [0.378, 3.189, 13.272], [1.683, 4.477, 14.912], [0.811, 1.42, 14.918], [-0.489, 6.659, 14.922], [-1.366, 3.613, 14.92], [-6.591, 4.914, 14.932], [-3.538, 5.79, 14.94], [-8.776, 7.082, 14.927], [-5.726, 7.964, 14.935], [-7.902, 10.129, 14.914], [3.427, 4.041, 16.586], [-9.206, 8.832, 16.591], [-2.668, 2.302, 16.591], [0.38, 3.17, 16.587], [-4.846, 4.481, 16.599], [-1.796, 5.353, 16.598], [-7.027, 6.657, 16.599], [-3.976, 7.53, 16.603], [-6.158, 9.706, 16.597], [2.115, 2.729, 16.588], [-10.52, 7.52, 16.591], [-0.06, 4.91, 16.591], [-0.933, 1.86, 16.589], [-2.238, 7.09, 16.6], [-3.11, 4.04, 16.598], [-4.42, 9.265, 16.599], [-5.289, 6.218, 16.602], [-7.471, 8.392, 16.597], [1.686, 4.476, 18.258], [0.814, 1.426, 18.258], [-0.493, 6.657, 18.266], [-1.364, 3.607, 18.257], [-6.593, 4.916, 18.264], [-3.543, 5.787, 18.263], [-8.771, 7.091, 18.259], [-5.722, 7.965, 18.266], [-7.899, 10.139, 18.261], [3.431, 4.043, 19.927], [-9.202, 8.834, 19.931], [-2.669, 2.301, 19.924], [0.38, 3.17, 19.923], [-4.849, 4.483, 19.931], [-1.801, 5.352, 19.926], [-7.026, 6.658, 19.937], [-3.978, 7.531, 19.935], [-6.154, 9.708, 19.935], [2.118, 2.73, 19.927], [-10.515, 7.522, 19.93], [-0.062, 4.908, 19.922], [-0.931, 1.86, 19.922], [-2.244, 7.09, 19.93], [-3.112, 4.041, 19.926], [-4.418, 9.268, 19.936], [-5.29, 6.22, 19.936], [-7.467, 8.394, 19.934], [1.686, 4.476, 21.584], [0.818, 1.426, 21.593], [-0.498, 6.655, 21.58], [-1.368, 3.611, 21.58], [-6.591, 4.912, 21.607], [-3.546, 5.787, 21.602], [-8.768, 7.093, 21.61], [-5.72, 7.97, 21.612], [-7.895, 10.14, 21.603]]}, "structure_relaxed_in_r2scan": {"lattice_angstrom": [[3.921, 3.921, 0.0], [-11.762, 7.841, 0.0], [-5.95, 2.289, 35.97]], "species": ["B", "B", "B", "B", "B", "B", "B", "B", "B", "B", "B", "B", "B", "B", "B", "B", "B", "B", "Nb", "Nb", "Nb", "Nb", "Nb", "Nb", "Nb", "Nb", "Nb", "Si", "Si", "Ge", "Si", "Ge", "Si", "Ge", "Nb", "Ge", "Ge", "Ge", "Ge", "Ge", "Si", "Si", "Si", "Si", "Si", "Ge", "Ge", "Ge", "Ge", "Ge", "Si", "Si", "Si", "Si", "Si", "Ge", "Ge", "Ge", "Ge", "Ge", "Si", "Si", "Si", "Si", "Si", "Ge", "Ge", "Ge", "Ge", "Ge", "Si", "Si", "Si", "Si", "Si", "Ge", "Ge", "Ge", "Ge", "Ge", "Si", "Si", "Si", "Si", "Si", "Ge", "Ge", "Ge", "Ge", "Ge", "Si", "Si", "Si", "Si", "Si", "Nb", "Ge", "Ge", "Ge", "Si", "Si", "Ge", "Ge", "Ge", "Si", "Nb", "Nb", "Nb", "Nb", "Nb", "Nb", "Nb", "Nb", "Nb", "B", "B", "B", "B", "B", "B", "B", "B", "B", "B", "B", "B", "B", "B", "B", "B", "B", "B", "Nb", "Nb", "Nb", "Nb", "Nb", "Nb", "Nb", "Nb", "Nb", "B", "B", "B", "B", "B", "B", "B", "B", "B", "B", "B", "B", "B", "B", "B", "B", "B", "B", "Nb", "Nb", "Nb", "Nb", "Nb", "Nb", "Nb", "Nb", "Nb", "B", "B", "B", "B", "B", "B", "B", "B", "B", "B", "B", "B", "B", "B", "B", "B", "B", "B", "Nb", "Nb", "Nb", "Nb", "Nb", "Nb", "Nb", "Nb", "Nb"], "cartesian_positions_angstrom": [[-1.086, 4.256, -12.828], [-5.442, 8.61, -12.881], [-7.627, 10.794, -12.861], [-6.768, 7.288, -12.879], [-1.531, 5.994, -12.838], [-3.257, 6.439, -12.836], [-8.519, 7.73, -12.849], [-4.141, 3.383, -12.81], [-6.306, 5.551, -12.864], [-9.812, 6.426, -12.855], [-2.404, 2.937, -12.834], [-1.966, 1.202, -12.84], [0.632, 3.809, -12.838], [-4.584, 5.113, -12.82], [-8.966, 9.457, -12.842], [1.08, 2.05, -12.841], [-3.699, 8.161, -12.825], [-0.224, 0.758, -12.82], [-7.193, 9.032, -11.389], [-2.812, 4.735, -11.319], [0.22, 5.589, -11.288], [2.375, 3.332, -11.343], [-8.044, 6.002, -11.344], [-5.885, 3.822, -11.246], [-5.049, 6.87, -11.33], [-10.287, 8.1, -11.178], [-0.654, 2.482, -11.32], [-1.281, 5.61, -9.185], [-8.005, 10.366, -9.305], [-3.802, 6.015, -9.208], [-6.302, 5.707, -9.275], [-5.56, 9.422, -9.199], [0.944, 2.308, -9.278], [-2.09, 1.974, -9.094], [-7.83, 7.723, -8.877], [-10.296, 8.01, -8.12], [-1.885, 7.706, -7.84], [-1.909, 3.901, -7.577], [1.788, 3.93, -7.604], [-5.787, 7.715, -7.323], [-0.103, -0.004, -6.29], [-3.744, 7.814, -6.239], [-7.896, 7.853, -6.231], [-0.055, 3.911, -6.138], [-3.909, 3.95, -6.291], [0.0, 1.96, -4.852], [-7.841, 5.881, -4.852], [-7.841, 9.802, -4.852], [0.0, 5.881, -4.852], [-3.921, 5.881, -4.852], [-5.881, 9.802, -3.465], [-1.96, 5.881, -3.465], [-5.881, 5.881, -3.465], [1.96, 1.96, -3.465], [-1.96, 1.96, -3.465], [-9.802, 7.841, -2.079], [-5.881, 3.921, -2.079], [-5.881, 7.841, -2.079], [1.96, 3.921, -2.079], [-1.96, 3.921, -2.079], [-3.921, 7.841, -0.693], [0.0, 3.921, -0.693], [-3.921, 3.921, -0.693], [-7.841, 7.841, -0.693], [0.0, 0.0, -0.693], [-7.841, 5.881, 0.693], [0.0, 5.881, 0.693], [-3.921, 5.881, 0.693], [-7.841, 9.802, 0.693], [0.0, 1.96, 0.693], [-1.96, 5.881, 2.079], [1.96, 1.96, 2.079], [-1.96, 1.96, 2.079], [-5.881, 5.881, 2.079], [-5.881, 9.802, 2.079], [-5.881, 3.921, 3.465], [1.96, 3.921, 3.465], [-1.96, 3.921, 3.465], [-5.881, 7.841, 3.465], [-9.802, 7.841, 3.465], [0.0, 3.921, 4.852], [-7.841, 7.841, 4.852], [0.0, 0.0, 4.852], [-3.921, 3.921, 4.852], [-3.921, 7.841, 4.852], [-0.114, 5.88, 6.195], [-7.526, 9.838, 6.311], [0.007, 1.952, 6.215], [-3.907, 5.87, 6.194], [-7.986, 5.916, 6.4], [-9.648, 8.981, 7.235], [1.862, 5.542, 7.395], [1.835, 3.323, 8.104], [-5.799, 5.727, 7.58], [-2.047, 5.828, 7.652], [-5.846, 10.53, 8.457], [-1.895, 7.709, 9.179], [-7.21, 8.12, 9.341], [-0.25, -0.21, 9.608], [-2.512, 4.712, 9.642], [-9.579, 8.85, 9.697], [-2.635, 2.211, 9.622], [-4.291, 8.879, 9.639], [0.216, 3.087, 9.761], [-5.066, 6.368, 9.696], [-8.764, 6.96, 11.615], [-7.934, 9.94, 11.661], [-4.443, 2.662, 11.6], [-5.722, 7.834, 11.709], [-6.567, 4.786, 11.7], [1.675, 4.374, 11.686], [-1.405, 3.506, 11.715], [-3.566, 5.672, 11.748], [0.76, 1.312, 11.735], [-10.531, 7.384, 13.192], [-6.17, 9.583, 13.206], [-7.052, 6.532, 13.217], [-0.078, 4.811, 13.212], [-1.796, 5.256, 13.231], [-4.433, 9.151, 13.233], [-7.498, 8.252, 13.232], [-2.252, 6.972, 13.234], [-9.225, 8.699, 13.231], [-3.984, 7.42, 13.242], [-4.847, 4.363, 13.237], [-2.698, 2.189, 13.229], [2.109, 2.602, 13.225], [-3.144, 3.916, 13.236], [3.408, 3.904, 13.234], [-0.964, 1.739, 13.245], [-5.318, 6.095, 13.261], [0.368, 3.069, 13.245], [1.671, 4.359, 14.892], [0.795, 1.305, 14.903], [-0.512, 6.539, 14.9], [-1.379, 3.494, 14.906], [-6.613, 4.794, 14.904], [-3.558, 5.671, 14.918], [-8.793, 6.96, 14.892], [-5.741, 7.842, 14.91], [-7.916, 10.01, 14.894], [3.411, 3.924, 16.523], [-9.222, 8.716, 16.524], [-2.684, 2.182, 16.529], [0.365, 3.052, 16.524], [-4.863, 4.362, 16.533], [-1.812, 5.234, 16.535], [-7.047, 6.537, 16.53], [-3.997, 7.41, 16.536], [-6.175, 9.586, 16.526], [2.101, 2.609, 16.526], [-10.534, 7.4, 16.523], [-0.077, 4.789, 16.532], [-0.949, 1.74, 16.528], [-2.259, 6.971, 16.534], [-3.129, 3.919, 16.532], [-4.438, 9.143, 16.532], [-5.311, 6.096, 16.534], [-7.488, 8.269, 16.528], [1.669, 4.354, 18.164], [0.798, 1.309, 18.172], [-0.509, 6.538, 18.18], [-1.384, 3.484, 18.173], [-6.613, 4.793, 18.18], [-3.563, 5.664, 18.177], [-8.796, 6.97, 18.176], [-5.744, 7.839, 18.18], [-7.918, 10.018, 18.179], [3.414, 3.924, 19.829], [-9.22, 8.715, 19.832], [-2.688, 2.182, 19.825], [0.364, 3.05, 19.825], [-4.866, 4.361, 19.83], [-1.819, 5.231, 19.82], [-7.045, 6.538, 19.83], [-3.995, 7.41, 19.829], [-6.171, 9.589, 19.831], [2.101, 2.608, 19.822], [-10.533, 7.402, 19.823], [-0.08, 4.787, 19.817], [-0.948, 1.738, 19.815], [-2.261, 6.969, 19.827], [-3.131, 3.921, 19.823], [-4.438, 9.148, 19.829], [-5.309, 6.098, 19.829], [-7.487, 8.275, 19.824], [1.668, 4.355, 21.453], [0.801, 1.303, 21.454], [-0.516, 6.536, 21.455], [-1.39, 3.486, 21.449], [-6.608, 4.795, 21.456], [-3.562, 5.671, 21.453], [-8.788, 6.97, 21.466], [-5.742, 7.847, 21.454], [-7.915, 10.019, 21.47]]}}], "notes_on_the_results": {"notes": ["the chemical potentials given are in the middle of the range that the two crystals allow; the search could add or remove atoms at those, as if from a reservoir, and the interface energy includes what that gained; had the two crystals been their only source, with pure elements left over, the same cells would give about 2.8 J/m², or less if those elements reacted in turn"]}, "run_times": ["structure search with the learned potential PET-MAD, 8 runs (193 to 241 atoms): 689 to 1,133 s each on 16 vCPUs (AMD EPYC, Intel Xeon).", "r²SCAN relaxation in our DFT code (195 atoms): 947 s on 16 vCPUs (AMD EPYC).", "r²SCAN single point in our DFT code (195 atoms): 708 s on 16 vCPUs (AMD EPYC)."]}